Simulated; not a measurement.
{"formula": "Y7Co2Bi2", "space_group": "Imm2", "property": "orbital make-up of the electronic states", "method": {"name": "r²SCAN, with Löwdin's projections of the states", "program": "our DFT code", "known_error": "In our tests on 61 crystals, our DFT code and VASP agreed within 0.05 eV on a centre and 1 point on a share nine times in ten, but another choice of orbitals often changes a share by 10 to 60% of itself, and typically moves a centre by 0.1 eV, or by 0.3 for an early metal's d and 0.7 for a metal's p."}, "notes": ["Our DFT code projects the states on free atoms' orbitals, made orthogonal by Löwdin's method, and our own script averages over energy, so counts and shares are approximate.", "A shell's centre is the mean energy of the middle 80% of its filled states, over all its element's atoms, and its marks are the means around their 10% and 90% points. Its count includes its share of the bonds, so a formally empty shell has one too.", "Energies are from the Fermi level, and states are counted down to −12 eV, or −17 for Y 4d, Bi 6s and Bi 6p. A shell may have gaps between its marks, so its centre is a mean and needn't be a level. Weight in a distant band can pull a mark far out, and the centre too.", "Densities of states are of both spins, and are converged to about 5%, except beside narrow peaks and in dips. Those at the Fermi level are averaged over about 0.1 eV, so beside a steep edge they take in its tail.", "The rest of the states lies in shells that aren't named, such as most elements' outer s, or in no orbital, as between the atoms. Most metals' empty p shells aren't projected on, so their neighbours' counts and shares take in part of that weight.", "The d shell of Y is wide enough to take in part of the neighbours' states, so its weight in the filled states and at the Fermi level can be too high.", "These states are calculated without spin–orbit coupling, which would split Bi 6p.", "The remaining notes are on the crystal's structure and ground state.", "r²SCAN puts the magnetic metals Cr, Fe and Co too low in energy beside many of their compounds, so one that has been made can seem unstable, most of all where that element is among its competing phases.", "r²SCAN can give a metal moments that are too large, or that the real one lacks, and can choose the wrong order."], "caution": "The crystal's structure or ground state is in some doubt; see the notes after the results.", "values": {"filled_shells": {"Y 4d": {"electrons_per_atom": 2.1, "centre_eV": -1.47, "lower_mark_eV": -3.7, "upper_mark_eV": -0.3}, "Co 3d": {"electrons_per_atom": 7.8, "centre_eV": -1.86, "lower_mark_eV": -2.7, "upper_mark_eV": -0.9}, "Bi 6s": {"electrons_per_atom": 1.6, "centre_eV": -11.15, "lower_mark_eV": -11.6, "upper_mark_eV": -9.2}, "Bi 6p": {"electrons_per_atom": 3.8, "centre_eV": -2.7, "lower_mark_eV": -4.1, "upper_mark_eV": -0.9}}, "states_at_the_fermi_level_per_eV_per_atom": 0.62, "mean_states_per_eV_per_atom_in_ranges_from_the_fermi_level": {"−1.5 to 0 eV": 1.08, "−0.3 to 0 eV": 0.79, "0 to 0.3 eV": 0.59, "0 to 1.5 eV": 0.89}, "shares_at_the_fermi_level_percent": {"Y 4d": 69, "Bi 6p": 12, "Co 3d": 7, "the rest": 12}, "states_at_the_fermi_level_per_eV_per_atom_of_its_element": {"Y 4d": 0.67, "Co 3d": 0.25, "Bi 6s": 0.012, "Bi 6p": 0.41}}, "structure": {"cell": {"a": 3.764, "b": 16.313, "c": 9.887}, "sites": [["Y", "2a", 0, 0, 0], ["Y", "4d", 0, 0.1285, 0.4268], ["Y", "4d", 0, 0.311, 0.6255], ["Y", "4d", 0, 0.3511, 0.2781], ["Co", "4d", 0, 0.2427, 0.9248], ["Bi", "2a", 0, 0, 0.6706], ["Bi", "2b", 0, 0.5, 0.7574]], "relaxed_in": "r²SCAN", "starting_structure": "a calculated one from the Alexandria database"}, "ground_state": {"method": "r²SCAN", "program": "our DFT code", "energy_above_hull_meV_per_atom": 96, "magnetic_order": "antiferromagnetic", "kind_of_order_is_decided_in_this_method": false}, "notes_on_the_results": {"notes": ["Within 1.5 eV of the Fermi level the density of states, per eV and atom and averaged over about 0.1 eV, is highest (1.73) at −1.20 eV. It stays above half of that from −1.63 to −0.68 eV, which reaches beyond those 1.5 eV. Within 1.5 eV of the Fermi level it is lowest (0.56) at +0.20 eV.", "The remaining notes are on the crystal's structure and ground state.", "The magnetic order is undecided, since the lowest states are too close to rank with confidence."]}, "run_times": {"this_property": ["Our DFT code, r²SCAN single point with density of states (22 atoms, 120 k-points, 504-point k-mesh for the density of states, spin-polarised): 13 min on 16 vCPUs (AMD EPYC)."]}}